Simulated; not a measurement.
{"formula": "LiCoO2", "space_group": "R-3m", "property": "the gap and the moments in a hybrid functional", "method": {"name": "a hybrid functional, starting from the crystal as relaxed in r²SCAN+U (U = 2.3 eV on Co)", "program": "dft", "settings": {"hybrid": "PBE0"}, "run_in": "PBE0", "as_run": ["The DFT code calculated the crystal as relaxed in r²SCAN+U, with no atom moved, in PBE0, which has 25% exact exchange at every range, with the rest of exchange and correlation from PBE."], "in_general": "Bands and any moments are made self-consistent in the hybrid from the ground state's magnetic order, with atoms held and without spin–orbit coupling. The less a crystal screens, the more exact exchange it needs. In our tests against 125 nonmagnetic solids' measured gaps, HSE06 was mostly nearer where PBE0 gave under 5 eV, which averaged 0.5 too wide. PBE0 was nearer above. Beyond 6.5 eV both fell short. The DFT code gives the levels and the moments, and our own scripts find the band edges among them.", "caveats": ["If this gap lies between the filled and the empty d levels of Co, a hybrid may overstate it, since in pyrite HSE06 sets such levels over 1 eV farther apart than GW does (Zhang and Jiang, 2021, Front. Chem. 9, 747972)."]}, "structure": {"cell": {"a": 2.807, "c": 14.002}, "sites": [["Li", "3a", 0, 0, 0], ["Co", "3b", 0, 0, 0.5], ["O", "6c", 0, 0, 0.2398]], "relaxed_in": "r²SCAN+U (U = 2.3 eV on Co)", "starting_structure": "a measured one from the Crystallography Open Database"}, "values": {"band_gap_by_PBE0_in_eV": 5.02}, "notes_on_the_results": {"notes": ["The DFT code calculated the crystal as relaxed in r²SCAN+U, with no atom moved, in PBE0, which has 25% exact exchange at every range, with the rest of exchange and correlation from PBE.", "Band gap (PBE0): 5.02 eV, indirect, from a point near k = (0.16, 0.01, 1.37) to a point near k = (0.27, 0, 1.14). At their nearest, the two edges' k-points lie 0.27 Å⁻¹ apart. The least direct gap is 5.09 eV, at a point near k = (0.23, 0, 1.17). If this gap lies between the filled and the empty d levels of Co, a hybrid may overstate it, since in pyrite HSE06 sets such levels over 1 eV farther apart than GW does (Zhang and Jiang, 2021, Front. Chem. 9, 747972). r²SCAN+U's own gap is 2.86 eV, and its least direct gap is 2.95 eV. Here k is in the reciprocal axes of the conventional cell."]}, "run_times": {"this_calculation": ["PBE0 single point with band energies (4 atoms, 256 k-points, bands at 5 k-points): 24 s on 16 vCPUs (Intel Xeon)."]}}